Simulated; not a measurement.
{"what": "the Hf 4f, Si 2p and O 1s XPS lines at a defect", "defect": "a vacancy of O", "place": "0.6 Å into the amorphous SiO₂ from interface 1, monoclinic HfO₂(001) under amorphous SiO₂", "stack": "monoclinic HfO₂(001) on amorphous SiO₂", "series": ["XPS lines: the O vacancy in a stack of monoclinic HfO₂(001) on amorphous SiO₂, by its depth at interface 1, monoclinic HfO₂(001) under amorphous SiO₂"], "model": "The clean cell has 267 atoms and is 11.5 × 11.6 Å in the plane. It repeats 13 Å of monoclinic HfO₂ and 14 Å of amorphous SiO₂, with no vacuum. The periodic stack has 13 Å of monoclinic HfO₂(001), at its own lattice, and 14 Å of amorphous SiO₂, with two abrupt interfaces and no hydrogen. The glass was melted and quenched between the crystal's faces, with springs to keep the crystal whole, on the learned potential NEP89, and then annealed on the learned potential PET-MAD, while a restraint kept the layers from polarising along the normal. This one was chosen from 8 that r²SCAN relaxed, by their energies, gaps, built-in fields and odd coordinations. r²SCAN aged it by keeping whichever of 377 local disturbances lowered it, and relaxed its atoms and its period. It is one model of many possible local structures.", "method": "XPS binding energies by ΔSCF in VASP 6.6.1, with plane waves to 420 eV and PAW potentials, in the screened hybrid HSE06, the meta-GGA r²SCAN and the GGA PBEsol, each self-consistent. A binding energy is the total energy with one core electron taken from one atom, less the ground state's, with the atoms held. The valence electrons relax about the hole. The hole is spherical and has no spin, and the other core electrons are frozen, so there are no multiplets, spin–orbit splittings, satellites or widths. The structures were relaxed beforehand in our DFT code's HSE06. The runs have the one k-point (¼, ¼, ¼). The electron leaves the cell, and the hole's periodic images are removed by this study's own solution of Komsa and Pasquarello's model, with the layers' calculated optical permittivities. That leaves a lone hole at its nearest interface, with the thick layer on each side going on for ever, and with any layer of under 8.5 Å between them as it is. No layer has free carriers. The defect has the lowest form that a search found near its site, from starts that were built by rule or proposed by learned potentials. It's named as it was built, and its bonds show what it became. Only a few of the added and near atoms have a hole. Most near ones were picked for a bond to an added atom or for the largest change of their potential in our DFT code, so they aren't typical. Each charge has the spin that a search for lower electronic states found in our DFT code, and keeps it with the hole. Of the charges that stayed at the defect, those given are up to three that HSE06 has lowest as the Fermi level crosses the gap of monoclinic HfO₂, with the one at its top, and the neutral one of a bare O vacancy. None under −4 was tried, and those over +4 only for some impurities and added protons. The defect's own images are removed by that model too, with static permittivities, and its cell is lined up with the clean stack at the far atoms. The PAW files are Hf_sv_GW, O and Si_GW. VASP's warning from BRMIX comes once, as a charged cell's run starts from neutral atoms' densities, and is harmless there. Where mixing didn't settle, a run went on by direct minimisation, and any error from FEXCP is that first try's.", "known_errors": "Against measurements, this study's HSE06 values (r²SCAN's at metals) were off on average by 0.32 eV (28.4%) in 55 shifts of atoms at interfaces or defects (with the right sign in 50 of the 51 of 0.3 eV or more), 0.33 eV (12.1%) in 16 shifts between layers (with the right sign in 16 of the 16 of 0.3 eV or more) and 0.42 eV (42% of a typical shift of 1 eV) in 38 lines counted from another element's or from a metal's Fermi level. Our marks are 25% with nine right signs in ten for each of the first two groups, and 0.5 eV for the third. By those, the first misses. Without GeO₂'s values, whose miss led us to change Ge's PAW file, the first group was 0.29 eV (26.6%) off, and the first misses. 49 more measured values have no calculated one. A measured peak's assignment to a bonding is itself often inferred, and some were measured on another shell, as Ga's and Ge's 3d. Of the shifts in the first two groups, Si's 36 were 0.20 eV (10.8%) off; O's 12 were 0.50 eV (32.1%) off. As a test of the frozen core, HSE06's shifts between gas molecules were set against all-electron ΔSCF in PySCF: Hf 4f was, on average over 3 shifts, 0.29 eV (21%) too large; Si 2p was, on average over 5 shifts, 0.26 eV (12%) too large; O 1s was, on average over 15 shifts, 0.02 eV (1%) off. In r²SCAN, a cell of twice the area moved six shifts in three clean stacks by up to 0.04 eV (4% of a shift of 1 eV), and a 4 × 4 mesh of k-points by up to 0.01. A shift between two layers includes this model's interface dipole. Its error can only be judged from the band offsets, which have the functional's own error too. In our DFT code's HSE06 its barrier for holes from monoclinic HfO₂ into amorphous SiO₂, as a mean over its interfaces, is 0.44 eV (43%) under the median of 2 laboratories' measurements. Over this study's defects the size checks average 0.02, 0.03 and 0.07 eV at charges 0, ±1 and ±2 (about 9, 3 and 6% of the initial-state changes), though far-reaching forms have none. At ±3 and ±4, where few have one, the correction for the defect's images averages 0.4 eV (25%). No higher charge has one, so those are the least sure. ", "notes": ["An unpaired electron splits the lines of the atoms that it lies on, and the values are of the mean."], "conventions": "A shift is positive where the binding energy is higher, and counts from a layer's mean line in the clean stack: Hf 4f and O 1s from that of the monoclinic HfO₂ and Si 2p from that of the amorphous SiO₂. A mean line is that of the layer's regular inner atoms, with their mean initial state and the mean screening of up to three of them. A shift's initial-state part is that of the core's Kohn–Sham level in the ground state, and its final-state part is the rest, which comes from how the hole is screened. Each binding energy is calculated as a difference from the same line in a gas, and put on an absolute scale by the measured Si 2p at 107.3 eV in SiH₄ (as given in Ozaki, arXiv:1607.05544, 2016) and O 1s at 539.9 eV in H₂O (as given in Huang, J. Chem. Theory Comput., 20, 7990, 2024). A shift uses no measured value. The valence edge of monoclinic HfO₂ is its bulk's, at the layer's middle in the clean stack, in each functional's own bands, and a crystal's includes spin–orbit coupling. Its distance from this cell's last filled level is our DFT code's, with r²SCAN's for PBEsol. A measurement from the Fermi level is higher by that level's height over the edge. An IAO charge is an atom's charge in our DFT code's intrinsic atomic orbitals, in HSE06, without the hole. Atoms keep their numbers in the clean stack. A depth counts from the plane that divides two layers, which an interface's own atoms can lie on either side of. Interface 1 is monoclinic HfO₂(001) under amorphous SiO₂. Interface 2 is monoclinic HfO₂(001) over amorphous SiO₂. Added atoms follow the last. A change is an atom's binding energy with the defect, less its own in the clean stack. Places in Å count from the defect's centre, with z across the layers. A size check is what a cell of twice the area, relaxed again, would add to a line's initial-state part, going by the potential at that atom in our DFT code's HSE06. The values don't include it.", "mean_lines_of_the_clean_stack": [{"line": "Hf 4f", "layer": "monoclinic HfO₂", "inner_atoms": 30, "of_which_a_hole_counts_in_the_mean": 3, "shift_eV": "the zero", "Hf 4f binding energy from the valence edge of monoclinic HfO₂, less that of gaseous HfF₄ from the vacuum, eV": {"HSE06": -11.63, "r²SCAN": -10.85, "PBEsol": -10.58}, "standard_deviation_of_their_initial_state_shifts_in_PBEsol_eV": 0.09, "slope_of_the_layer's_initial_state_shifts_along_z_in_PBEsol_eV_per_nm": 0.04, "part of the line that is screening by the other layers, in the continuum model, eV": 0.05}, {"line": "O 1s", "layer": "monoclinic HfO₂", "inner_atoms": 50, "of_which_a_hole_counts_in_the_mean": 3, "shift_eV": "the zero", "O 1s binding energy from the valence edge of monoclinic HfO₂, eV": {"HSE06": 527.41, "r²SCAN": 528.12, "PBEsol": 528.53}, "standard_deviation_of_their_initial_state_shifts_in_PBEsol_eV": 0.21, "slope_of_the_layer's_initial_state_shifts_along_z_in_PBEsol_eV_per_nm": 0.04, "part of the line that is screening by the other layers, in the continuum model, eV": 0.05}, {"line": "Si 2p", "layer": "amorphous SiO₂", "inner_atoms": 20, "of_which_a_hole_counts_in_the_mean": 3, "shift_eV": "the zero", "Si 2p binding energy from the valence edge of monoclinic HfO₂, eV": {"HSE06": 100.25, "r²SCAN": 100.96, "PBEsol": 101.05}, "standard_deviation_of_their_initial_state_shifts_in_PBEsol_eV": 0.18, "slope_of_the_layer's_initial_state_shifts_along_z_in_PBEsol_eV_per_nm": 0.07, "part of the line that is screening by the other layers, in the continuum model, eV": -0.1}, {"line": "O 1s", "layer": "amorphous SiO₂", "inner_atoms": 38, "of_which_a_hole_counts_in_the_mean": 3, "shift_eV": {"HSE06": 1.82, "r²SCAN": 1.88, "PBEsol": 1.8}, "O 1s binding energy from the valence edge of monoclinic HfO₂, eV": {"HSE06": 529.23, "r²SCAN": 530.0, "PBEsol": 530.33}, "standard_deviation_of_their_initial_state_shifts_in_PBEsol_eV": 0.17, "slope_of_the_layer's_initial_state_shifts_along_z_in_PBEsol_eV_per_nm": 0.07, "part of the line that is screening by the other layers, in the continuum model, eV": -0.1}], "the_same_atoms_in_the_clean_stack": [{"atom": "Hf50", "place": "1.0 Å into the monoclinic HfO₂ from interface 1", "bonds_angstrom": {"O266": 1.958, "O130": 2.061, "O135": 2.129, "O111": 2.146, "O133": 2.274, "O104": 2.277, "O255": 2.342}, "iao_charge": 1.61, "Hf 4f shift, eV": {"HSE06": 0.39, "r²SCAN": 0.36, "PBEsol": 0.34}, "parts_of_PBEsol's_shift_eV": {"initial_state": 0.2, "final_state": 0.14}}, {"atom": "Si166", "place": "0.9 Å into the amorphous SiO₂ from interface 1", "bonds_angstrom": {"O266": 1.596, "O260": 1.622, "O265": 1.63, "O138": 1.675}, "iao_charge": 1.76, "Si 2p shift, eV": {"HSE06": -1.08, "r²SCAN": -1.1, "PBEsol": -1.07}, "parts_of_PBEsol's_shift_eV": {"initial_state": -0.5, "final_state": -0.57}}, {"atom": "O245", "place": "1.3 Å into the amorphous SiO₂ from interface 1", "bonds_angstrom": {"Si155": 1.594, "Hf47": 2.01}, "bond_angles_degrees": [146], "iao_charge": -0.86, "O 1s shift, eV": {"HSE06": -0.07, "r²SCAN": -0.02, "PBEsol": -0.01}, "parts_of_PBEsol's_shift_eV": {"initial_state": -0.83, "final_state": 0.82}}], "with_the_defect": [{"charge": "+2", "net_spin_moment_mu_B": 0, "Fermi levels at which our DFT code's HSE06 has it lowest of the charges that stayed at the defect, in eV over the valence edge of monoclinic HfO₂ where that layer comes nearest, in a gap of 5.68 eV": [0.0, 4.12], "place": "0.6 Å into the amorphous SiO₂ from interface 1", "new_bonds_angstrom": {"Si166–O245": 1.63}, "atoms_with_a_hole": [{"atom": "Hf50", "which": "2.1 Å from the defect's centre", "place": "1.1 Å into the monoclinic HfO₂ from interface 1", "bonds_angstrom": {"O130": 1.987, "O111": 2.028, "O104": 2.117, "O135": 2.12, "O133": 2.19, "O255": 2.238}, "iao_charge": 1.63, "Hf 4f shift, eV": {"HSE06": 1.35, "r²SCAN": 1.29, "PBEsol": 1.22}, "parts_of_PBEsol's_shift_eV": {"initial_state": 1.12, "final_state": 0.1}, "change_eV": {"HSE06": 0.96, "r²SCAN": 0.92, "PBEsol": 0.87}, "parts_of_PBEsol's_change_eV": {"initial_state": 0.92, "final_state": -0.05}, "size_check_eV": -0.03}, {"atom": "Si166", "which": "2.6 Å from the defect's centre", "place": "1.2 Å into the amorphous SiO₂ from interface 1", "bonds_angstrom": {"O265": 1.613, "O260": 1.622, "O245": 1.633, "O138": 1.652}, "iao_charge": 1.76, "Si 2p shift, eV": {"HSE06": 0.39, "r²SCAN": 0.32, "PBEsol": 0.27}, "parts_of_PBEsol's_shift_eV": {"initial_state": 0.76, "final_state": -0.49}, "change_eV": {"HSE06": 1.47, "r²SCAN": 1.42, "PBEsol": 1.34}, "parts_of_PBEsol's_change_eV": {"initial_state": 1.27, "final_state": 0.07}, "size_check_eV": 0.01}, {"atom": "O245", "which": "4.2 Å from the defect's centre", "place": "1.7 Å into the amorphous SiO₂ from interface 1", "bonds_angstrom": {"Si155": 1.63, "Si166": 1.633, "Hf47": 2.793}, "bond_angles_degrees": [73, 122, 143], "iao_charge": -0.91, "O 1s shift, eV": {"HSE06": 2.4, "r²SCAN": 2.42, "PBEsol": 2.27}, "parts_of_PBEsol's_shift_eV": {"initial_state": 0.95, "final_state": 1.32}, "change_eV": {"HSE06": 2.47, "r²SCAN": 2.44, "PBEsol": 2.29}, "parts_of_PBEsol's_change_eV": {"initial_state": 1.77, "final_state": 0.52}, "size_check_eV": 0.06}], "near_atoms_angstrom": {"Hf50": [1.12, -0.21, -1.74], "O255": [0.76, 1.85, -0.96], "O260": [-1.38, 0.68, 1.83], "O130": [-0.72, -0.82, -2.16], "Si166": [-2.18, 1.31, 0.57], "O133": [2.65, 0.49, -0.33], "O265": [-2.78, 0.33, -0.56], "O135": [2.0, -1.9, -0.81], "Si157": [2.11, 2.0, -0.04], "O138": [-1.67, 2.46, -0.51], "O194": [1.75, 2.58, 1.42], "Hf41": [-2.77, -1.12, -2.01], "Si171": [3.46, -1.68, -0.1], "O142": [3.34, -1.34, 1.43], "O111": [2.32, 0.82, -3.01], "Si160": [-1.44, 1.03, 3.48], "O104": [1.48, -1.54, -3.35], "O245": [-3.53, 2.06, 1.11]}, "PBEsol's initial-state changes of the near atoms' lines, with no hole, eV": {"Hf50 4f": 0.92, "O255 1s": 1.15, "O260 1s": 1.49, "O130 1s": 0.82, "Si166 2p": 1.27, "O133 1s": 0.73, "O265 1s": 1.05, "O135 1s": 0.63, "Si157 2p": 0.8, "O138 1s": 0.87, "O194 1s": 0.6, "Hf41 4f": 0.81, "Si171 2p": 0.56, "O142 1s": 0.46, "O111 1s": 0.81, "Si160 2p": 0.98, "O104 1s": 0.78}}, {"charge": "0", "net_spin_moment_mu_B": 0, "Fermi levels at which our DFT code's HSE06 has it lowest of the charges that stayed at the defect, in eV over the valence edge of monoclinic HfO₂ where that layer comes nearest, in a gap of 5.68 eV": [4.13, 5.54], "place": "0.6 Å into the amorphous SiO₂ from interface 1", "atoms_with_a_hole": [{"atom": "Hf50", "which": "1.9 Å from the defect's centre", "place": "1.0 Å into the monoclinic HfO₂ from interface 1", "bonds_angstrom": {"O130": 2.051, "O111": 2.119, "O135": 2.132, "O133": 2.244, "O104": 2.315, "O255": 2.321, "Si166": 2.818}, "iao_charge": 1.46, "Hf 4f shift, eV": {"HSE06": 0.3, "r²SCAN": 0.27, "PBEsol": 0.32}, "parts_of_PBEsol's_shift_eV": {"initial_state": 0.48, "final_state": -0.16}, "change_eV": {"HSE06": -0.09, "r²SCAN": -0.09, "PBEsol": -0.02}, "parts_of_PBEsol's_change_eV": {"initial_state": 0.28, "final_state": -0.3}, "size_check_eV": -0.01}, {"atom": "Si166", "which": "1.3 Å from the defect's centre", "place": "0.7 Å into the amorphous SiO₂ from interface 1", "bonds_angstrom": {"O265": 1.667, "O260": 1.671, "O138": 1.741, "Hf50": 2.818}, "iao_charge": 1.09, "Si 2p shift, eV": {"HSE06": -2.23, "r²SCAN": -2.31, "PBEsol": -2.13}, "parts_of_PBEsol's_shift_eV": {"initial_state": -1.06, "final_state": -1.07}, "change_eV": {"HSE06": -1.15, "r²SCAN": -1.21, "PBEsol": -1.06}, "parts_of_PBEsol's_change_eV": {"initial_state": -0.56, "final_state": -0.5}, "size_check_eV": -0.01}, {"atom": "O245", "which": "4.5 Å from the defect's centre", "place": "1.3 Å into the amorphous SiO₂ from interface 1", "bonds_angstrom": {"Si155": 1.591, "Hf47": 1.982}, "bond_angles_degrees": [144], "iao_charge": -0.84, "O 1s shift, eV": {"HSE06": -0.13, "r²SCAN": -0.07, "PBEsol": -0.07}, "parts_of_PBEsol's_shift_eV": {"initial_state": -0.9, "final_state": 0.83}, "change_eV": {"HSE06": -0.06, "r²SCAN": -0.05, "PBEsol": -0.06}, "parts_of_PBEsol's_change_eV": {"initial_state": -0.08, "final_state": 0.02}, "size_check_eV": -0.01}], "near_atoms_angstrom": {"Si166": [-1.09, 0.71, 0.06], "Hf50": [1.04, -0.12, -1.59], "O260": [-1.17, 0.51, 1.72], "O255": [0.98, 2.13, -1.01], "O265": [-2.53, 0.13, -0.55], "O130": [-0.69, -0.94, -2.34], "O138": [-1.47, 2.28, -0.59], "O133": [2.73, 0.59, -0.3], "O135": [2.0, -1.84, -0.77], "Si157": [2.25, 2.12, -0.02], "O194": [1.89, 2.67, 1.46], "Hf41": [-2.74, -1.15, -2.04], "Si160": [-1.52, 0.93, 3.25], "Si171": [3.47, -1.64, -0.09], "O111": [2.33, 0.84, -2.97], "O142": [3.38, -1.29, 1.44], "O104": [1.53, -1.57, -3.33], "O245": [-3.94, 2.11, 0.64]}, "PBEsol's initial-state changes of the near atoms' lines, with no hole, eV": {"Si166 2p": -0.56, "Hf50 4f": 0.28, "O260 1s": -0.1, "O255 1s": 0.19, "O265 1s": -0.17, "O130 1s": 0.09, "O138 1s": -0.1, "O133 1s": 0.15, "O135 1s": 0.16, "Si157 2p": 0.06, "O194 1s": 0.05, "Hf41 4f": -0.13, "Si160 2p": -0.05, "Si171 2p": 0.13, "O111 1s": 0.11, "O142 1s": 0.05, "O104 1s": 0.0}}, {"charge": "−1", "net_spin_moment_mu_B": 1, "hirshfeld_spins_in_dft's_HSE06": {"Hf50": 0.66}, "Fermi levels at which our DFT code's HSE06 has it lowest of the charges that stayed at the defect, in eV over the valence edge of monoclinic HfO₂ where that layer comes nearest, in a gap of 5.68 eV": [5.55, 5.68], "place": "0.6 Å into the amorphous SiO₂ from interface 1", "new_bonds_angstrom": {"O133–Si171": 1.66}, "broken_bonds_angstrom": {"Si171–O248": 2.66}, "atoms_with_a_hole": [{"atom": "Hf50", "which": "1.9 Å from the defect's centre", "place": "1.1 Å into the monoclinic HfO₂ from interface 1", "bonds_angstrom": {"O130": 2.019, "O111": 2.202, "O135": 2.265, "O255": 2.288, "O104": 2.429, "O133": 2.64, "Si166": 2.685}, "iao_charge": 1.07, "Hf 4f shift, eV": {"HSE06": -1.68, "r²SCAN": -1.58, "PBEsol": -1.22}, "parts_of_PBEsol's_shift_eV": {"initial_state": -0.73, "final_state": -0.49}, "change_eV": {"HSE06": -2.07, "r²SCAN": -1.95, "PBEsol": -1.56}, "parts_of_PBEsol's_change_eV": {"initial_state": -0.93, "final_state": -0.63}, "size_check_eV": 0.03}, {"atom": "Si166", "which": "1.4 Å from the defect's centre", "place": "0.6 Å into the amorphous SiO₂ from interface 1", "bonds_angstrom": {"O265": 1.687, "O260": 1.694, "O138": 1.755, "Hf50": 2.685}, "iao_charge": 1.05, "Si 2p shift, eV": {"HSE06": -2.79, "r²SCAN": -2.85, "PBEsol": -2.6}, "parts_of_PBEsol's_shift_eV": {"initial_state": -1.41, "final_state": -1.19}, "change_eV": {"HSE06": -1.71, "r²SCAN": -1.75, "PBEsol": -1.53}, "parts_of_PBEsol's_change_eV": {"initial_state": -0.91, "final_state": -0.62}, "size_check_eV": 0.0}, {"atom": "O245", "which": "4.6 Å from the defect's centre", "place": "1.3 Å into the amorphous SiO₂ from interface 1", "bonds_angstrom": {"Si155": 1.586, "Hf47": 1.992}, "bond_angles_degrees": [141], "iao_charge": -0.85, "O 1s shift, eV": {"HSE06": -0.42, "r²SCAN": -0.36, "PBEsol": -0.33}, "parts_of_PBEsol's_shift_eV": {"initial_state": -1.15, "final_state": 0.82}, "change_eV": {"HSE06": -0.36, "r²SCAN": -0.34, "PBEsol": -0.32}, "parts_of_PBEsol's_change_eV": {"initial_state": -0.33, "final_state": 0.01}, "size_check_eV": 0.03}], "near_atoms_angstrom": {"Si166": [-1.13, 0.75, 0.0], "Hf50": [0.79, 0.07, -1.75], "O260": [-1.24, 0.51, 1.67], "O255": [1.0, 2.19, -0.92], "O135": [1.92, -1.66, -0.82], "O265": [-2.61, 0.21, -0.62], "O130": [-0.78, -1.03, -2.38], "O138": [-1.5, 2.38, -0.52], "O133": [2.79, 0.65, -0.13], "Si157": [2.28, 2.19, 0.03], "Si171": [3.19, -0.97, -0.13], "Hf41": [-2.81, -1.17, -2.04], "O194": [1.94, 2.71, 1.52], "Si160": [-1.53, 0.94, 3.2], "O142": [3.41, -1.4, 1.37], "O111": [2.41, 0.93, -2.97], "O227": [-2.31, -3.1, -0.83], "O245": [-3.98, 2.14, 0.64]}, "PBEsol's initial-state changes of the near atoms' lines, with no hole, eV": {"Si166 2p": -0.91, "Hf50 4f": -0.93, "O260 1s": -0.38, "O255 1s": 0.14, "O135 1s": -0.38, "O265 1s": -0.37, "O130 1s": -0.19, "O138 1s": -0.34, "O133 1s": 0.97, "Si157 2p": 0.22, "Si171 2p": -0.27, "Hf41 4f": -0.4, "O194 1s": -0.05, "Si160 2p": -0.25, "O142 1s": -0.08, "O111 1s": -0.25, "O227 1s": -0.21}}], "agreement_of_the_functionals_on_the_changes": {"margin": 0.1, "all methods": {"on_each_atom's_sign": {"agree": 7, "disagree": 0, "too_close_to_tell": 2}, "on_each_pair's_order": {"agree": 34, "disagree": 0, "too_close_to_tell": 2}}, "r²SCAN against HSE06": {"on_each_atom's_sign": {"agree": 7, "disagree": 0, "too_close_to_tell": 2}, "on_each_pair's_order": {"agree": 35, "disagree": 0, "too_close_to_tell": 1}, "mean_difference": -0.00778, "mean_absolute_difference_as_percent_of_the_mean_size": 3.6, "mean_absolute_difference_in_changes_between_atoms_as_percent_of_their_mean_size": 3.3}, "PBEsol against HSE06": {"on_each_atom's_sign": {"agree": 7, "disagree": 0, "too_close_to_tell": 2}, "on_each_pair's_order": {"agree": 34, "disagree": 0, "too_close_to_tell": 2}, "mean_difference": 0.0544, "mean_absolute_difference_as_percent_of_the_mean_size": 12.5, "mean_absolute_difference_in_changes_between_atoms_as_percent_of_their_mean_size": 12.8}}, "median minutes for one hole on 32 CPUs, with each functional starting from the last one's orbitals": {"PBEsol": 8.4, "r²SCAN": 8.5, "HSE06": 41.9}, "run_times": ["single points of the ground state in VASP, in PBEsol, then r²SCAN, then HSE06, 4 runs (266 to 267 atoms): 5,537 to 13,350 s each on 32 vCPUs (AMD EPYC, Intel Xeon).", "single points with a core hole in VASP, in PBEsol, then r²SCAN, then HSE06, 24 runs (266 to 267 atoms): 2,370 to 8,795 s each on 32 vCPUs (AMD EPYC, Intel Xeon).", "single points with a core hole in VASP, in PBEsol, then r²SCAN, 3 runs (266 atoms): 1,173 to 2,394 s each on 32 vCPUs (AMD EPYC)."]}